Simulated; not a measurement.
{"formula": "Zn2PaI8", "space_group": "C2/m", "property": "magnetic ground state among collinear orders", "method": {"name": "r²SCAN+rVV10", "program": "dft", "known_error": "On compounds of Ce, Yb and the actinides in our tests, it told rightly whether a magnet has a net moment or is an antiferromagnet in 29 of 41, and gave moments to 30 of 43 that have no magnetic order. Its competing phases and elements may have used any of our builds. Put on one zero, their energies agreed within 0.13 meV per atom in nine of ten, but about one magnetic run in fifty ended in another state."}, "notes": ["The moments are spins alone, and a site's is that within a sphere whose radius is about 0.4 of its atom's shortest bond.", "The values with spin–orbit coupling rest on a further run, with no atom moved and the spins started along c. All the others leave it out.", "Few compounds of Pa have been made, so a missing competing phase is likelier than usual.", "A partly filled 5f shell has several states in r²SCAN, and a calculation can end in one that is up to 0.1 eV per atom above the lowest, with another gap and another ranking of the magnetic orders.", "The moments on protactinium are the spins alone, without the orbital moment, which opposes the spin and is usually as large or larger. The real moments on protactinium, and their order, may be quite different, or they may vanish.", "r²SCAN puts the filled 5f levels of protactinium too high and the empty ones too low, so the real gap may be much wider than r²SCAN's, as it was by 1.5 to 2 eV in our tests of three dioxides.", "With spin–orbit coupling a gap in r²SCAN+rVV10 is usually too narrow, so it needn't be nearer the real one than the gap without."], "caution": "Some of these results are doubtful; see the notes after them.", "structure": {"cell": {"a": 9.568, "b": 11.45, "c": 10.565, "beta": 113.45}, "sites": [["Zn", "4i", 0.0272, 0, 0.3558], ["Pa", "2a", 0, 0, 0], ["I", "4i", 0.2302, 0, 0.6101], ["I", "4i", 0.3256, 0, 0.0515], ["I", "8j", 0.0565, 0.1875, 0.2257]], "relaxed_in": "r²SCAN+rVV10", "starting_structure": "a calculated one from the Alexandria database"}, "values": {"magnetic_order": "antiferromagnetic", "kind_of_order_is_decided_in_this_method": false, "net_moment_μB_per_formula_unit": 0.0, "site_moments_μB": {"Pa": [1.02, -1.02]}, "with_spin_orbit": {"sizes_of_spin_moments_μB": {"Pa": 0.94}}, "without_it_on_the_same_k_points": {"sizes_of_spin_moments_μB": {"Pa": 1.02}}, "list_of_orders": [{"order": "the ground state's order (spins opposed in half of the Pa–Pa pairs at 7.46 Å and none at 10.56 Å)", "energy_meV_per_magnetic_atom": -0.4}, {"order": "spins opposed in half of the Pa–Pa pairs at 7.46 Å and all at 10.56 Å", "energy_meV_per_magnetic_atom": -0.4}, {"order": "spins opposed in all of the Pa–Pa pairs at 7.46 Å and all at 10.56 Å", "energy_meV_per_magnetic_atom": 0.0}, {"order": "spins opposed in all of the Pa–Pa pairs at 7.46 Å and none at 10.56 Å", "energy_meV_per_magnetic_atom": 0.0}, {"order": "parallel spins", "energy_meV_per_magnetic_atom": 0}]}, "ground_state": {"method": "r²SCAN+rVV10", "program": "dft", "energy_above_hull_meV_per_atom": 56}, "notes_on_the_results": {"notes": ["By their coarse meshes of k-points, the list's energies can be several meV off.", "The magnetic order is undecided, since the lowest states are too close to rank with confidence. One of them has a net moment of 1.0 μB per formula unit, and the values are for another. Spins are opposed in half of the Pa–Pa pairs at 7.46 Å and in all at 9.57 Å. The spins form alternating (110) layers, 7.0 Å apart. With its spins parallel, the net moment is 1.00 μB per formula unit, which counts the spin outside the spheres too. The spins lie 7.5 Å or more apart and hardly couple, so they would be paramagnetic at all but the lowest temperatures.", "This is the lowest state found from 11 collinear starts. The list's distances and energies, per Pa, are from rougher runs with fewer k-points, on the structure relaxed from parallel spins. With the full k-points, and relaxed only where that promised a gain, this state lies 0.4 meV per Pa below parallel spins. Relaxing this order promised next to no gain, so its structure is the one to which the parallel start relaxed. The list leaves out further states, from 0.0 up.", "The ground state's band edges weren't searched for again with spin–orbit coupling, so its gap with that may be too wide."]}}